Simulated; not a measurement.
{"material": "A free film of cubic (Fm-3m) HfO2 with (110) faces, 7 layers of cations thick, at its crystal's own lattice, bare", "series": ["A free film of cubic (Fm-3m) HfO2 with (110) faces, at its crystal's own lattice, bare. What changes is the thickness.", "A free film of HfO2 with faces that come from the fluorite cube's {110}, 7 layers of cations thick, at its crystal's own lattice, bare. What changes is the phase and its face.", "A free film of a compound in the phase cubic (Fm-3m) with (110) faces, 7 layers of cations thick, at its crystal's own lattice, bare. What changes is the compound."], "method": "Plane-wave PAW DFT in VASP 6.6.1, with static nuclei and a 600 eV cutoff, on a neutral periodic film of Hf14O28 with 14 Å of vacuum and a dipole correction. It was cut from the crystal's r²SCAN+rVV10 structure (indexed on a cell of 5.040, 5.040 and 5.040 Å at 90.0°, 90.0° and 90.0°), with a face of 5.040 × 7.127 Å at 90.0°. Energies are on a 2×1 k-mesh that is shifted off Γ. Levels are on a 2×2 one with Γ, which can miss a band's edge, and so are HSE06's energies, as differences from r²SCAN+rVV10's. One-shot HSE06 is HSE06's energy and levels on r²SCAN+rVV10's orbitals, without self-consistency. There is no vibrational energy, substrate or electrode. The learned potential PET-MAD, with an electrostatic term of ours, relaxed 219 arrangements of a face on 1 cut between the layers of cations, with the inside held, and then 38 whole films. With its steps, r²SCAN+rVV10 relaxed 3 structures, and this is the lowest that keeps the phase. The others ended -0.69 and -1.05 eV from it. No larger cell was searched, and no other phase unless the film fell into it. It was held to the symmetry that it was cut with. The other functionals' values are single points on that structure and on its crystal's. By our own marks, a film keeps its phase if at most a twentieth of its middle layers' bonds break, as few are new, and as vectors they lie within 0.11 Å of the crystal's on average. A bond that moves by over 1.2 Å counts as broken.", "known_errors": ["r²SCAN+rVV10's bare surface energies, as means over Wulff shapes, against 17 measured on oxides, nearly all by calorimetry on powders: 28% off on average (our mark is 25%), and 7 are too large in size; the changes between them are 79% off (mark 50%), and 37 of 49 go the right way. This missed our marks. The measurements disagree too: monoclinic ZrO2 has 3.45 J/m² by its heat of solution (Radha et al., 2009), and 1.93 by that of adsorbing water (Drazin and Castro, 2015).", "r²SCAN+rVV10's shifts of the outer atoms, against 18 from diffraction on TiO2, Al2O3, MgO and ZnO: 64% off on average (our mark is 40%), and 12 are too large in size; 16 of 18 have the right sign. This missed our marks.", "The crystals' ionisation energies in HSE06, one-shot or self-consistent, against 9 from photoemission on oxides and GaN: 7% off on average (our mark is 10%), and 3 are too large in size; the changes between them are 71% off (mark 50%), and 24 of 27 go the right way. This missed our marks.", "A search with twice the effort, from another seed, found a lower form, by over 0.02 J/m², in 0 of 40 bare films that keep their phase. The largest gain was 0.00 J/m², or 0% of their mean surface energy.", "The records give the forms so found, but a film with no such start may have missed as much.", "In PBEsol, Quantum ESPRESSO's energies for each area differ from VASP's by 1.1% on average, in 82 of our bare films.", "On average over the 348 of our bare HfO2 films that had both, one-shot HSE06 differs from self-consistent HSE06 by 0.3% in the energy for each area, +0.05 eV (+0.6%) in the ionisation energy and +0.13 eV (+2.5%) in the gap.", "Another code, our DFT code, with its own PAW files, puts the polar, antipolar and tetragonal crystals' r²SCAN+rVV10 energies over the monoclinic's within 2.1 meV per cation of VASP's, and within 3.5%."], "thickness_at_the_crystal's_density_nm": 1.25, "r²SCAN+rVV10_phase": "Of the 80 bonds that its middle has as cut, it has broken 0, and it has made 0 new. As vectors they lie 0.10 Å from the crystal's. The coordination there is 8.0. So it keeps its phase, but only while its symmetry is held. Without its symmetry, the lowest film that was found lies 1.05 eV a cell (75 meV per cation) lower in r²SCAN+rVV10, at the same lattice. Of the 80 bonds that that one's middle has as cut, it has broken 4, and it has made 0 new. As vectors they lie 0.38 Å from the crystal's. The coordination there is 7.1. So it has left its phase, as it was cut. Of the compound's crystals that we calculated, each turned and strained to fit, the nearest to its middle is cubic P-43m (the rhombohedral R3m phase before any strain), with the atoms a root-mean-square 0.27 Å off, and the next is tetragonal (P4₂/nmc), at 0.27 Å. That is no close fit.", "energies": {"about": "The film's energy over that of its crystal, for the area of its two faces, so it's their mean.", "surface_energy_J_per_m2": {"r²SCAN+rVV10": 1.93, "r²SCAN": 1.667, "PBEsol": 1.553, "LDA": 1.782, "one-shot HSE06": 1.541, "HSE06": 1.535, "spread_as_percent_of_the_main_value": 20}, "the_compound's_usual_phase": "monoclinic (P2₁/c)", "the_film's_energy_over_that_phase's_crystal_meV_per_cation": {"r²SCAN+rVV10": 821.4, "r²SCAN": 767.2, "PBEsol": 700.7, "LDA": 736.6, "one-shot HSE06": 731.8, "HSE06": 728.9}, "its_own_crystal's_part_of_that_meV_per_cation": {"r²SCAN+rVV10": 203.1, "r²SCAN": 233.2, "PBEsol": 203.4, "LDA": 166.0, "one-shot HSE06": 238.1, "HSE06": 237.2}}, "r²SCAN+rVV10_stress": {"about": "The film's stress beyond its crystal's, as the mean of its two faces. It's positive where a face would shrink, and x is along the cell's first axis.", "surface_stress_N_per_m": {"xx": -2.29, "yy": 6.67, "xy": -0.02}}, "levels_eV": {"the_top's_vacuum_over_the_bottom's": {"r²SCAN+rVV10": 0.0, "r²SCAN": 0.0, "PBEsol": 0.0, "LDA": 0.0, "HSE06": 0.0}, "about_the_edges": "Against the vacuum beside each face. The film's own edges are its last filled and first empty levels, wherever in the film they lie. The crystal's edges are those of the bulk, placed by the mean potential at the middle layers' cations, so they leave out surface states and confinement.", "the_film's_own_edges": {"r²SCAN+rVV10": {"top": {"ionisation_energy": 5.05, "electron_affinity": 1.52}, "bottom": {"ionisation_energy": 5.05, "electron_affinity": 1.52}, "gap": 3.53}, "one-shot HSE06": {"top": {"ionisation_energy": 5.81, "electron_affinity": 1.23}, "bottom": {"ionisation_energy": 5.81, "electron_affinity": 1.23}, "gap": 4.58}, "HSE06": {"top": {"ionisation_energy": 5.72, "electron_affinity": 1.3}, "bottom": {"ionisation_energy": 5.72, "electron_affinity": 1.3}, "gap": 4.42}}, "the_crystal's_edges": {"r²SCAN+rVV10": {"top": {"ionisation_energy": 5.59, "electron_affinity": 1.31}, "bottom": {"ionisation_energy": 5.59, "electron_affinity": 1.31}, "gap": 4.28}, "one-shot HSE06": {"top": {"ionisation_energy": 6.29, "electron_affinity": 0.85}, "bottom": {"ionisation_energy": 6.29, "electron_affinity": 0.85}, "gap": 5.44}, "HSE06": {"top": {"ionisation_energy": 6.22, "electron_affinity": 0.88}, "bottom": {"ionisation_energy": 6.22, "electron_affinity": 0.88}, "gap": 5.34}}}, "r²SCAN+rVV10_structure": {"about": "Coordinations are Hoppe's effective ones, with their weighted bond lengths. An anion's charge is Bader's, with its hydrogens'. A face's anions are those down to 1.2 Å under its outer layer of cations.", "space_group_within_0.05_A": "Pmmm", "its_cut_leaves_two_like_faces": true, "the_crystal": {"coordination": 8.0, "bond_A": 2.182, "bader_charge_e": 2.7, "anions": ["8 O on 4 cations at 2.18 Å, -1.35 e"]}, "layers_of_cations_from_the_top": {"coordination": [5.8, 7.7, 7.9, 8.0, 7.9, 7.7, 5.8], "bond_A": [2.104, 2.18, 2.18, 2.186, 2.18, 2.18, 2.104], "bader_charge_e": [2.6, 2.68, 2.7, 2.7, 2.7, 2.68, 2.6]}, "spacings_between_them_A": [1.394, 2.008, 1.728, 1.728, 2.008, 1.394], "their_changes_from_the_crystal's_percent": [-21.8, 12.7, -3.0, -3.0, 12.7, -21.8], "each_face's_anions_and_any_foreign_ones_inside": {"top": ["4 O on 3 cations at 2.15 Å, -1.32 e"], "bottom": ["4 O on 3 cations at 2.15 Å, -1.32 e"]}, "cell_A": [[5.04, 0.0, 0.0], [0.0, 7.127, 0.0], [0.0, 0.0, 24.8]], "fractional_positions": {"O": "0.7595 0.2500 0.7170; 0.7595 0.7500 0.7170; 0.2405 0.7500 0.7170; 0.2405 0.2500 0.7170; 0.2522 0.0000 0.6436; 0.2522 0.5000 0.6436; 0.7478 0.0000 0.6436; 0.7478 0.5000 0.6436; 0.7505 0.7500 0.5721; 0.7505 0.2500 0.5721; 0.2495 0.2500 0.5721; 0.2495 0.7500 0.5721; 0.2501 0.5000 0.5000; 0.2501 0.0000 0.5000; 0.7499 0.5000 0.5000; 0.7499 0.0000 0.5000; 0.7505 0.2500 0.4279; 0.7505 0.7500 0.4279; 0.2495 0.7500 0.4279; 0.2495 0.2500 0.4279; 0.2522 0.0000 0.3564; 0.2522 0.5000 0.3564; 0.7478 0.0000 0.3564; 0.7478 0.5000 0.3564; 0.2405 0.7500 0.2830; 0.2405 0.2500 0.2830; 0.7595 0.2500 0.2830; 0.7595 0.7500 0.2830", "Hf": "0.0000 0.5000 0.7069; 0.0000 0.0000 0.7069; 0.5000 0.7500 0.6506; 0.5000 0.2500 0.6506; 0.0000 0.0000 0.5697; 0.0000 0.5000 0.5697; 0.5000 0.2500 0.5000; 0.5000 0.7500 0.5000; 0.0000 0.5000 0.4303; 0.0000 0.0000 0.4303; 0.5000 0.7500 0.3494; 0.5000 0.2500 0.3494; 0.0000 0.0000 0.2931; 0.0000 0.5000 0.2931"}}, "run_times": ["a crystal's r²SCAN+rVV10 relaxation in VASP, with steps from PET-MAD, 6 runs (12 atoms): 264 to 519 s each on 8 vCPUs (AMD EPYC).", "a search of the faces with the learned potential PET-MAD, 2 runs (42 atoms): 271 to 413 s each on 16 vCPUs (AMD EPYC, Intel Xeon).", "a film's r²SCAN+rVV10 relaxation in VASP, with steps from PET-MAD, 3 runs (42 atoms): 272 to 1,482 s each on 16 vCPUs (AMD EPYC).", "a film's single points in VASP, in r²SCAN+rVV10, r²SCAN, PBEsol and the LDA, with Bader's charges by critic2 (42 atoms): 478 s on 16 vCPUs (AMD EPYC).", "a film's one-shot HSE06 single point in VASP, after one in r²SCAN+rVV10 (42 atoms): 477 s on 16 vCPUs (AMD EPYC).", "a film's HSE06 single point in VASP, after one in r²SCAN+rVV10 (42 atoms): 3,592 s on 32 vCPUs (AMD EPYC).", "a crystal's single points in VASP, in r²SCAN+rVV10, r²SCAN, PBEsol and the LDA, with Bader's charges by critic2, 2 runs (12 atoms): 151 to 262 s each on 8 vCPUs (AMD EPYC).", "a crystal's one-shot HSE06 single point in VASP, after one in r²SCAN+rVV10, 3 runs (12 atoms): 135 to 154 s each on 8 vCPUs (AMD EPYC).", "a crystal's HSE06 single point in VASP, after one in r²SCAN+rVV10, 3 runs (12 atoms): 523 to 628 s each on 32 vCPUs (AMD EPYC, Intel Xeon).", "a crystal's r²SCAN+rVV10 relaxation in VASP, with steps from PET-MAD, 3 runs (12 to 24 atoms): 415 to 482 s each on 16 vCPUs (AMD EPYC).", "a crystal's single points in VASP, in r²SCAN+rVV10, r²SCAN, PBEsol and the LDA, with Bader's charges by critic2 (12 atoms): 176 s on 16 vCPUs (AMD EPYC)."]}